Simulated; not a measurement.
{"formula": "MgCr3(SO4)6", "space_group": "R3", "property": "effective masses", "method": {"name": "r²SCAN+U without spin–orbit coupling or phonons, as the bare bands' conductivity masses, averaged over each edge's carriers at 300 K", "program": "The DFT code and BoltzTraP2 26.3.1", "known_error": "Our tests don't cover masses that fail their checks, or that are from a gap under 0.1 eV."}, "notes": ["Carrier masses, by BoltzTraP2 on the DFT code's bands in r²SCAN+U without spin–orbit coupling, whose gap is 0.08 eV. They are averaged over the carriers in all of a band edge's valleys at 300 K, with one relaxation time. Below, k is in the reciprocal axes of the conventional cell. The figures in these notes are only a guide, and aren't given as values.", "These masses can depend strongly on the U, and with the same U two codes differed by a quarter in one of our tests. Real carriers in such a crystal may hop as small polarons, which are left out.", "The remaining notes are on the crystal's structure and ground state.", "In our tests on oxides, the gap in r²SCAN with a U missed measured ones by 0.5 eV on average, and was about as often too wide as too narrow.", "r²SCAN+U can choose the wrong magnetic order, or give one to a crystal that really has none."], "caution": "Some of these results are doubtful; see the notes after them.", "values": {"electron_mass_mₑ": null, "hole_mass_mₑ": null}, "structure": {"cell": {"a": 8.18, "c": 22.025}, "sites": [["Mg", "3a", 0, 0, -0.0008], ["Cr", "3a", 0, 0, 0.2084], ["Cr", "3a", 0, 0, 0.4956], ["Cr", "3a", 0, 0, 0.7027], ["S", "9b", -0.0002, 0.709, 0.102], ["S", "9b", 0.0543, 0.3782, 0.2696], ["O", "9b", 0.0456, 0.8302, 0.4442], ["O", "9b", 0.0801, 0.851, 0.0548], ["O", "9b", 0.085, 0.8617, 0.7523], ["O", "9b", 0.141, 0.6881, 0.8268], ["O", "9b", 0.1452, 0.4626, 0.2112], ["O", "9b", 0.1604, 0.4705, 0.9319], ["O", "9b", 0.1809, 0.4258, 0.6167], ["O", "9b", 0.2025, 0.4466, 0.3182]], "relaxed_in": "r²SCAN+U (U = 1 eV on Cr)", "starting_structure": "a calculated one from the Materials Project"}, "ground_state": {"method": "r²SCAN+U", "program": "dft", "energy_above_hull_meV_per_atom": 16, "magnetic_order": "ferromagnetic"}, "notes_on_the_results": {"notes": ["Electrons, whose edge lies at Γ: 12.9 mₑ in the ab plane and 4.39 along c, with a harmonic mean of 7.83. Their density-of-states mass, that of one band with both spins which would hold as many carriers as all their valleys do, is 2.54 mₑ. At the edge's own wavevector, the next band of its spin lies 2.77 eV higher. Among the states within 0.1 eV of the edge, that vertical distance falls to about 2.66 eV. The other spin's edge lies about 2.96 eV higher.", "Holes, whose edge lies at the zone-boundary point k = (0.5, 0, 0.5): 11.6 mₑ in the ab plane and 12.3 along c, with a harmonic mean of 11.8. Their density-of-states mass, that of one band with both spins which would hold as many carriers as all their valleys do, is 8.30 mₑ. At the edge's own wavevector, the next band of its spin lies 0.08 eV lower. Among the states within 0.1 eV of the edge, that vertical distance falls to zero. The other spin's edge lies about 0.55 eV lower.", "With a gap under 0.1 eV the masses are unsure, since a slight error in the levels could close it, or change a light mass greatly.", "The remaining notes are on the crystal's structure and ground state.", "The Cr ions lie on a symmetry axis and, by a rough count from the net moment, may have their d level partly filled, and no run started from a Jahn–Teller distortion that alternates from ion to ion. So r²SCAN+U could have missed a gap that needs such a distortion, or an order of the orbitals or charges."]}, "run_times": {"this_property": ["r²SCAN+U single point with band energies, 5 runs (34 atoms, 6×6×6 k-mesh, spin-polarised): from 51 s (bands at 23 k-points) to 3.9 min (bands at 320 k-points) on 16 vCPUs (AMD EPYC), summing to 11 min.", "BoltzTraP2, band interpolation and Boltzmann transport (34 atoms, 8 bands, 150 irreducible k-points): 4 s on 4 vCPUs (AMD EPYC).", "Together these used 2.8 vCPU-hours."]}}